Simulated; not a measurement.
{"formula": "BaLaAgTeS2", "space_group": "Cmcm", "property": "effective masses", "method": {"name": "r²SCAN+rVV10 without spin–orbit coupling or phonons, as the bare bands' conductivity masses, averaged over each edge's carriers at 300 K", "program": "The DFT code and BoltzTraP2 26.3.1", "known_error": "In our tests against HSE06 with spin–orbit coupling, r²SCAN's mean masses were 8% off for the electrons of 12 semiconductors and 13% off for the holes of nine, which were mostly too light."}, "notes": ["A carrier's mass is the harmonic mean over directions.", "The distance to the next band is the least at one k-point, among the states within 0.1 eV of the edge.", "Spin–orbit coupling on its heavy atoms can change the masses markedly.", "Coordinates of k are in the reciprocal axes of the conventional cell.", "The remaining notes are on the crystal's structure and ground state.", "r²SCAN+rVV10 puts Cu's and Ag's filled d levels too high, so such a compound's gap is typically 0.6 to 1.1 eV too narrow, and can close."], "structure": {"cell": {"a": 4.296, "b": 14.664, "c": 11.53}, "sites": [["Ag", "4c", 0, 0.4837, 0.25], ["Ba", "4c", 0, 0.784, 0.25], ["La", "4a", 0, 0, 0], ["Te", "4c", 0, 0.1028, 0.25], ["S", "8f", 0, 0.3785, 0.0751]], "relaxed_in": "r²SCAN+rVV10", "starting_structure": "a calculated one from the Open Quantum Materials Database"}, "values": {"electron_mass_mₑ": 0.89, "electron_masses_by_direction_mₑ": {"along a": 0.47, "along c": 1.1, "along b": 2.7}, "electron_density_of_states_mass_mₑ": 1.4, "effective_density_of_conduction_states_at_300_K_per_cm3": 3.9e+19, "conduction_bottom_at": "zone-boundary point k = (0, 1, 0)", "distance_to_the_next_conduction_band_eV": 0.2, "hole_mass_mₑ": 0.69, "hole_masses_by_direction_mₑ": {"along a": 0.27, "along c": 1.5, "along b": 42}, "hole_density_of_states_mass_mₑ": 1.6, "effective_density_of_valence_states_at_300_K_per_cm3": 5e+19, "valence_top_at": "Γ", "distance_to_the_next_valence_band_eV": 0.14}, "ground_state": {"method": "r²SCAN+rVV10", "program": "dft", "energy_above_hull_meV_per_atom": 91, "magnetic_order": "none"}, "run_times": {"this_property": ["r²SCAN+rVV10 single point with band energies, 5 runs (12 atoms, 24 k-points): from 11 s (bands at 40 k-points) to 27 s (bands at 320 k-points) on 16 vCPUs, summing to 91 s.", "r²SCAN+rVV10 single point with band energies (12 atoms, 24 k-points, bands at 1 k-point): 10 s on 4 vCPUs (AMD EPYC).", "BoltzTraP2, band interpolation and Boltzmann transport (12 atoms, 5 bands, 351 irreducible k-points): 3 s on 4 vCPUs (Intel Xeon).", "Together these used 25 vCPU-minutes."]}}